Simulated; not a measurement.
{"formula": "TiNi6Zn", "space_group": "P4/mmm", "property": "Bader charges", "method": {"name": "r²SCAN, with Bader's analysis of the density", "program": "our DFT code", "known_error": "In our tests on over 100 crystals, our DFT code's and VASP's mean charges of an element differed by 0.01 e in the median, and by about 0.3 e at most, in perchlorates, where our DFT code's match a calculation with all the electrons."}, "notes": ["A Bader charge is not an oxidation state: in a salt it's usually smaller, and in an alloy it also counts how the atoms share the space.", "Our own script averages the atoms' charges, and gives any maximum of the density on a bond between two like atoms of a non-metal or metalloid to those atoms.", "Electrons between the atoms, as in an electride, count as an atom's unless the density has a maximum there."], "caution": "The crystal's structure or ground state is in some doubt; see the notes after the results.", "values": {"mean_charges_e": {"Ti": 1.44, "Ni": -0.3, "Zn": 0.33}, "mean_basin_volumes_Å3": {"Ti": 8.8, "Ni": 11.7, "Zn": 10.5}}, "structure": {"cell": {"a": 5.038, "c": 3.528}, "sites": [["Ti", "1a", 0, 0, 0], ["Ni", "2f", 0, 0.5, 0], ["Ni", "4k", 0.2502, 0.2502, 0.5], ["Zn", "1c", 0.5, 0.5, 0]], "relaxed_in": "r²SCAN", "starting_structure": "a calculated one from the Alexandria database"}, "ground_state": {"method": "r²SCAN", "program": "our DFT code", "energy_above_hull_meV_per_atom": 5, "magnetic_order": "ferrimagnetic"}, "notes_on_the_results": {"notes": ["The remaining notes are on the crystal's structure and ground state.", "DFT often gives a metal weak moments that the real one lacks, so this one's may not be real."]}, "run_times": {"this_property": ["Our DFT code, r²SCAN single point with Bader charges (8 atoms, 980 k-points, spin-polarised): 1.7 min on 4 vCPUs (AMD EPYC)."]}}